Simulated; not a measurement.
{"formula": "CeTeCl", "space_group": "Pnma", "property": "electronic permittivity and Born charges", "method": {"name": "HSE06 perturbation theory, with the ions held, on the structure from r²SCAN+rVV10", "program": "dft", "known_error": "In our tests of HSE06 on 15 magnetic insulators, beside four in which it gave no value or didn't finish, the electronic permittivity was typically 6% from the measured one, and no crystal's mean error was much over 10%, except in two compounds of Eu, whose values were 20 and 51% too high."}, "notes": ["The values leave out spin–orbit coupling.", "The remaining notes are on the crystal's structure and ground state.", "r²SCAN leaves the 4f electron of trivalent Ce at the Fermi level, which can make an insulator a metal. A partly filled 4f shell has several states in r²SCAN, and a calculation can end in one that is up to 0.1 eV per atom above the lowest.", "With spin–orbit coupling a gap in r²SCAN+rVV10 is usually too narrow, so it needn't be nearer the real one than the gap without.", "r²SCAN+rVV10 can choose the wrong magnetic order, or give one to a crystal that really has none."], "caution": "The crystal's structure or ground state is in some doubt; see the notes after the results.", "values": {"electronic_permittivity": null, "refractive_index": null, "principal_refractive_indices": null, "birefringence": null, "reflectance_below_the_gap": null, "electronic_polarisability_Å3_per_formula_unit": null, "electronic_permittivity_tensor": null, "born_charges_e": null}, "structure": {"cell": {"a": 7.911, "b": 4.468, "c": 9.347}, "sites": [["Ce", "4c", 0.238, 0.25, 0.1316], ["Te", "4c", 0.4626, 0.25, 0.8318], ["Cl", "4c", 0.3645, 0.25, 0.4408]], "relaxed_in": "r²SCAN+rVV10", "starting_structure": "a calculated one from the Materials Project"}, "ground_state": {"method": "r²SCAN+rVV10", "program": "dft", "energy_above_hull_meV_per_atom": 0, "magnetic_order": "antiferromagnetic", "kind_of_order_is_decided_in_this_method": false}, "notes_on_the_results": {"notes": ["No permittivity is given. In HSE06 the crystal doesn't keep its magnetic order.", "The remaining notes are on the crystal's structure and ground state.", "The magnetic order is undecided, since the states that were compared may fill their orbitals differently.", "The ground state's band edges weren't searched for again with spin–orbit coupling, so its gap with that may be too wide.", "Beside the open 4f shell of trivalent Ce, the gap in r²SCAN+rVV10 usually opens at the 4f levels, and one of this size was typically a third of HSE06's in our tests."]}, "run_times": {"this_property": ["HSE06 single point (24 atoms, 16 k-points, spin-polarised): 82 min on 16 vCPUs (AMD EPYC)."]}}